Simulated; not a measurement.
{"step": "H in the O vacancy + H on a nearby anion → the vacancy + H₂, in a cell of charge +2", "site": "a vacancy of O", "place": "2.6 Å into the amorphous InGaZnO₄ from interface 2, amorphous InGaZnO₄ over amorphous HfO₂", "stack": "amorphous HfO₂ on amorphous InGaZnO₄", "series": ["the reactions of one O vacancy (at O102, a vacancy of O) in a stack of amorphous HfO₂ on amorphous InGaZnO₄, by the reagent", "the step H in the O vacancy + H on a nearby anion → the vacancy + H₂, in a cell of charge +2, at the O vacancy of amorphous InGaZnO₄ in a stack of amorphous HfO₂ on amorphous InGaZnO₄, by its depth at interface 2, amorphous InGaZnO₄ over amorphous HfO₂", "H in the O vacancy + H on a nearby anion → the vacancy + H₂, in a cell of charge +2, at the vacancy that O102 leaves in a stack of amorphous HfO₂ on amorphous InGa₃Zn₂O₈, and in stacks made from the same glass, by the channel's share of In among In and Ga"], "model": "The clean cell has 260 atoms and is 11.0 × 11.0 Å in the plane. It repeats 14 Å of amorphous InGaZnO₄ and 12 Å of amorphous HfO₂, with no vacuum. The periodic stack has 14 Å of amorphous InGaZnO₄ and 12 Å of amorphous HfO₂, with two abrupt interfaces and no hydrogen. Both glasses were melted and quenched together, with walls to keep their cations from mixing, on the learned potential NEP89, and then annealed on the learned potential PET-MAD, while a restraint kept the layers from polarising along the normal. This one was chosen from 8 that r²SCAN relaxed, by their energies, gaps, built-in fields and odd coordinations. r²SCAN aged it by keeping whichever of 280 local disturbances lowered it, and relaxed its atoms and its period at a fixed area. It is one model of many possible local structures.", "method": "Plane-wave PAW DFT in our DFT code, with waves that fade out about a cutoff of 510 eV and end at 561, the one k-point (¼, ¼, ¼) and 0.01 eV of Gaussian smearing. A model of springs sketched routes for this step, with its possible partners and the sides from which they meet. A learned potential followed those, and proposed 4 routes. The meta-GGA r²SCAN took a single point at each one's top, and relaxed the ends of each, with all atoms free in a fixed lattice. It ran a climbing-image nudged elastic band of five inner images on 1 of them. The screened hybrid HSE06 then relaxed that route's ends and band again. The values in the double range-separated hybrid HISS are single points on HSE06's structures. A charge's periodic images are removed by this study's own solution of Komsa and Pasquarello's model for layered dielectrics. A band edge is the bulk's in the same functional, lined up by the potential in its layer. Every functional's start, top and end were solved with a search for lower electronic states. This is one step at one site of one model, and another mechanism can be lower. The energies have no vibrations, tunnelling or temperature.", "known_errors": "Against 10 measured activation energies of H₂'s reaction with dangling bonds and of the H's loss, with zero-point terms, HSE06 was 0.35 eV off on average (16% of their size). That missed our marks, but beat predicting no change between like cases. The others' mean misses were: HISS 0.36 eV (17%), r²SCAN 0.39 eV (18%). At the Si and Ge of a channel, its barriers counted from H₂ in the gas were on average 0.33 eV too low (21%), and its energies to free an H atom 0.48 eV too high (18%). Some of the measured barriers count from H₂ dissolved in the oxide, which could move that first error by 0.1 eV (6%) either way. Those are all in Si, SiGe, SiC or SiO₂, and no other material's, passivant's or step's energy was checked. In 162 cases drawn at random, a wider search from another seed found a top over 0.1 eV lower in r²SCAN for 11, by up to 1.05 eV (65% of its barrier). In 124 cases, VASP's r²SCAN barrier on the same structures differed by 0.01 eV on average (0.9%).", "notes": ["In HSE06 and r²SCAN the end reacted as it relaxed, so it was relaxed again with Ga13–H261, Zn52–H261 and In36–H261 held apart, at about a learned potential's distance. It is no minimum, and energies that count from it depend on that distance.", "In HSE06 and r²SCAN the end's H₂ is stretched, so it is bound to the site and not free.", "In HSE06 and r²SCAN the program warned that the band's barrier is doubtful.", "In HSE06 and r²SCAN no point of the path is higher than its end, which stands for the top.", "The two paths differ in whether Zn52–O220 and In39–O204 change, so some of the functionals' spread may come from that."], "conventions": "The reaction energy is the end's less the start's. Each is this route's own local minimum, with the reactants or the products side by side, and their lowest form can lie well under it. Atoms keep their numbers in the clean stack, but for added ones and the site's own H, which follow those, and z runs across the layers. Each near atom is given in one periodic image, so a bond may cross the cell's edge. An IAO charge is an atom's charge in our DFT code's intrinsic atomic orbitals. This thin cell's gap is wider than the bulk's, so it can hold a carrier on atoms that it would leave in a thick layer.", "bonds_in_HSE06": {"broken": ["Ga13–H261", "Zn52–O220", "Zn53–O67", "O96–H262"], "formed": ["Zn52–O96", "Zn53–O99", "H261–H262"]}, "barrier_eV": {"HSE06": 1.7, "HISS": 1.75, "r²SCAN": 1.62}, "reverse_barrier_eV": {"HSE06": 0.0, "HISS": 0.0, "r²SCAN": 0.0}, "reaction_energy_eV": {"HSE06": 1.7, "HISS": 1.75, "r²SCAN": 1.62}, "agreement_of_the_functionals": {"spread_of_the_barrier": "0.13 eV, or 8% of HSE06's barrier", "all_give_the_reaction_energy_one_sign": true}, "paths": {"HSE06": {"distance_along_it_angstrom": [0.0, 0.51, 1.12, 1.63, 2.21, 2.8, 3.34], "uncorrected_energy_eV": [0.0, 0.02, 0.06, 0.2, 0.51, 1.44, 1.67], "lengths_angstrom": {"Ga13–H261": [1.72, 1.71, 1.7, 1.69, 1.74, 2.04, 2.18], "In36–H261": [2.38, 2.37, 2.38, 2.52, 2.73, 2.95, 2.8], "In39–H261": [3.02, 3.0, 2.88, 2.62, 2.4, 2.28, 2.31], "Zn52–O96": [2.77, 2.74, 2.64, 2.49, 2.3, 2.18, 2.11], "Zn52–O220": [2.09, 2.08, 2.07, 2.1, 2.15, 2.27, 2.41], "Zn52–H261": [2.02, 2.09, 2.25, 2.48, 2.7, 2.69, 2.66], "Zn53–O67": [2.13, 2.29, 2.53, 2.55, 2.56, 2.58, 2.59], "Zn53–O99": [2.63, 2.4, 2.14, 2.11, 2.09, 2.09, 2.08], "O96–H262": [0.97, 0.96, 0.96, 0.96, 0.97, 1.24, 1.83], "H261–H262": [2.74, 2.66, 2.46, 2.09, 1.63, 1.03, 0.78]}}, "r²SCAN": {"distance_along_it_angstrom": [0.0, 0.51, 1.1, 1.59, 2.18, 2.65, 3.15], "uncorrected_energy_eV": [0.0, 0.03, 0.1, 0.25, 0.61, 1.28, 1.61], "lengths_angstrom": {"Ga13–H261": [1.72, 1.72, 1.7, 1.69, 1.74, 2.0, 2.18], "In36–H261": [2.37, 2.37, 2.38, 2.53, 2.74, 2.9, 2.8], "In39–O204": [2.5, 2.69, 2.95, 3.01, 3.03, 3.05, 3.07], "In39–H261": [3.03, 2.99, 2.83, 2.59, 2.39, 2.28, 2.28], "Zn52–O96": [2.75, 2.69, 2.6, 2.46, 2.28, 2.19, 2.15], "Zn52–H261": [1.99, 2.04, 2.26, 2.49, 2.7, 2.67, 2.66], "Zn53–O67": [2.13, 2.25, 2.46, 2.51, 2.52, 2.54, 2.55], "Zn53–O99": [2.63, 2.41, 2.2, 2.15, 2.14, 2.13, 2.13], "O96–H262": [0.97, 0.97, 0.97, 0.97, 0.98, 1.18, 1.75], "H261–H262": [2.77, 2.63, 2.42, 2.05, 1.55, 1.08, 0.8]}}}, "hydrogen's_vibrations_in_r²SCAN": {"moving_atoms_with_all_others_held": ["H261", "H262"], "harmonic_modes_per_cm": {"start": [681, 819, 867, 914, 1384, 3517], "top": [222, 430, 763, 871, 1111, 3398], "end": [222, 430, 763, 871, 1111, 3398]}, "zero_point_energy_to_add_eV": {"barrier": {"H": -0.086, "D": -0.061}, "reverse_barrier": {"H": 0.0, "D": 0.0}, "reaction_energy": {"H": -0.086, "D": -0.061}}}, "electrons_in_HSE06": {"gap of amorphous InGaZnO₄, eV": 2.62, "start": {"iao_charges": {"H261": -0.29, "H262": 0.36, "Ga13": 0.88, "Zn52": 1.5, "In36": 1.2, "In39": 1.15, "O96": -1.09}}, "top": {"iao_charges": {"H261": -0.07, "H262": 0.13, "Ga13": 1.0, "Zn52": 1.49, "In36": 1.22, "In39": 1.15, "O96": -1.35}}, "end": {"iao_charges": {"H261": -0.07, "H262": 0.13, "Ga13": 1.0, "Zn52": 1.49, "In36": 1.22, "In39": 1.15, "O96": -1.35}}}, "ends_in_HSE06": {"start": [{"atom": "H261", "bonds_angstrom": {"Ga13": 1.719}}, {"atom": "H262", "bonds_angstrom": {"O96": 0.966}}, {"atom": "Ga13", "bonds_angstrom": {"H261": 1.719, "O110": 1.888, "O231": 1.914, "O107": 1.918, "O222": 2.031}}, {"atom": "Zn52", "bonds_angstrom": {"O215": 1.949, "O70": 2.016, "O220": 2.091, "O124": 2.137}, "bond_angles_degrees": [83.4, 84.8, 95.6, 96.0, 116.5, 147.8]}, {"atom": "In36", "bonds_angstrom": {"O69": 2.004, "O220": 2.052, "O222": 2.133, "O181": 2.148}, "bond_angles_degrees": [101.5, 105.1, 109.3, 109.9, 114.3, 115.5]}, {"atom": "In39", "bonds_angstrom": {"O225": 2.101, "O61": 2.104, "O125": 2.108, "O70": 2.174, "O181": 2.48}}, {"atom": "O96", "bonds_angstrom": {"H262": 0.966, "Zn49": 2.025, "Zn46": 2.054, "Zn50": 2.111}, "bond_angles_degrees": [88.2, 95.2, 98.4, 100.3, 115.9, 147.7]}], "end": [{"atom": "H261", "bonds_angstrom": {"H262": 0.783}}, {"atom": "H262", "bonds_angstrom": {"H261": 0.783}}, {"atom": "Ga13", "bonds_angstrom": {"O110": 1.833, "O231": 1.846, "O107": 1.866, "O222": 1.932}, "bond_angles_degrees": [89.5, 91.5, 93.1, 109.6, 120.2, 146.1]}, {"atom": "Zn52", "bonds_angstrom": {"O215": 1.954, "O124": 2.029, "O70": 2.101, "O96": 2.113}, "bond_angles_degrees": [84.3, 85.9, 86.7, 101.0, 132.1, 172.6]}, {"atom": "In36", "bonds_angstrom": {"O69": 1.989, "O220": 2.027, "O181": 2.132, "O222": 2.15}, "bond_angles_degrees": [103.9, 106.6, 109.3, 110.8, 112.9, 113.1]}, {"atom": "In39", "bonds_angstrom": {"O125": 2.078, "O61": 2.078, "O225": 2.122, "O70": 2.153, "O181": 2.37}}, {"atom": "O96", "bonds_angstrom": {"Zn49": 1.94, "Zn50": 2.003, "Zn46": 2.072, "Zn52": 2.113}, "bond_angles_degrees": [81.5, 82.4, 91.4, 101.9, 153.8, 171.0]}]}, "near_atoms_in_HSE06_angstrom": {"start": {"H262": [-1.27, -0.4, -0.73], "H261": [0.69, 0.58, 0.91], "O96": [-1.79, -0.74, 0.02], "O110": [-1.12, 2.07, -0.29], "Zn52": [0.01, -0.88, 2.12], "Ga13": [0.67, 2.19, 0.29], "In39": [1.27, -1.41, -1.28], "Zn49": [-2.09, 0.98, 1.05], "O70": [0.77, -2.1, 0.71], "Zn50": [-1.07, -2.72, 0.02], "Zn53": [-1.34, 1.66, -2.16], "O204": [-0.15, 0.19, -2.68], "O125": [-0.5, -2.34, -1.96], "O107": [2.01, 2.17, -1.09], "O181": [3.19, -0.52, 0.01], "O222": [2.15, 2.54, 1.64], "O225": [2.39, -0.08, -2.46], "In36": [2.88, 0.55, 1.85], "O215": [-1.57, -0.02, 2.88], "Zn46": [-3.37, -1.38, -1.12], "O220": [1.81, -0.61, 3.16], "O206": [-0.74, 2.69, 2.54], "O99": [-2.86, -0.4, -2.72], "O231": [0.43, 4.08, 0.37], "O124": [-0.15, -2.69, 3.25], "O67": [0.12, 2.93, -3.08], "Zn44": [-1.38, 4.17, -0.35], "In37": [1.84, -3.04, 2.57], "O103": [-2.47, -3.34, 1.34], "O61": [2.49, -2.66, -2.46], "Ga10": [3.33, 3.36, 0.44], "O133": [4.49, 1.94, -0.01], "Zn43": [-5.3, 0.46, 0.9], "O69": [4.74, 0.6, 2.6]}, "top, those over 0.1 Å from the start": {"H262": [0.0, 0.0, 0.0], "H261": [0.76, 0.18, 0.08], "O96": [-1.6, -0.83, 0.35], "Zn52": [-0.39, -1.18, 2.05], "Ga13": [0.64, 2.35, 0.07], "In39": [1.41, -1.63, -1.2], "O70": [0.83, -2.3, 0.76], "Zn53": [-1.57, 1.38, -2.16], "O204": [-0.22, 0.3, -3.02], "O125": [-0.38, -2.3, -2.01], "O107": [1.96, 2.16, -1.23], "O222": [2.0, 2.3, 1.44], "O225": [2.32, -0.19, -2.46], "In36": [2.89, 0.39, 1.87], "O215": [-1.67, -0.09, 3.05], "Zn46": [-3.15, -1.26, -0.95], "O220": [1.69, -0.64, 3.13], "O206": [-0.77, 2.59, 2.51], "O99": [-2.9, -0.19, -2.5], "O231": [0.33, 4.15, 0.37], "O124": [-0.22, -2.79, 3.28], "O67": [0.12, 3.09, -3.11], "Zn44": [-1.48, 4.11, -0.44], "O103": [-2.49, -3.45, 1.37], "O61": [2.6, -2.76, -2.47]}, "end, those over 0.1 Å from the start": {"H262": [0.0, 0.0, 0.0], "H261": [0.76, 0.18, 0.08], "O96": [-1.6, -0.83, 0.35], "Zn52": [-0.39, -1.18, 2.05], "Ga13": [0.64, 2.35, 0.07], "In39": [1.41, -1.63, -1.2], "O70": [0.83, -2.3, 0.76], "Zn53": [-1.57, 1.38, -2.16], "O204": [-0.22, 0.3, -3.02], "O125": [-0.38, -2.3, -2.01], "O107": [1.96, 2.16, -1.23], "O222": [2.0, 2.3, 1.44], "O225": [2.32, -0.19, -2.46], "In36": [2.89, 0.39, 1.87], "O215": [-1.67, -0.09, 3.05], "Zn46": [-3.15, -1.26, -0.95], "O220": [1.69, -0.64, 3.13], "O206": [-0.77, 2.59, 2.51], "O99": [-2.9, -0.19, -2.5], "O231": [0.33, 4.15, 0.37], "O124": [-0.22, -2.79, 3.28], "O67": [0.12, 3.09, -3.11], "Zn44": [-1.48, 4.11, -0.44], "O103": [-2.49, -3.45, 1.37], "O61": [2.6, -2.76, -2.47]}}, "run_times": ["r²SCAN relaxation in our DFT code (260 atoms): 120 s on 16 vCPUs (AMD EPYC).", "r²SCAN single point with a search for lower states in our DFT code, 3 runs (260 to 261 atoms): 162 to 362 s each on 32 vCPUs (AMD EPYC, Intel Xeon).", "sketches of the reaction's routes from a model of springs: 4 s on 2 vCPUs (AMD EPYC).", "searches for saddles and their ends with a learned potential, and not DFT (261 atoms): 97 s on one shared H100.", "r²SCAN single point in our DFT code, 4 runs (261 atoms): 84 to 117 s each on 16 vCPUs (AMD EPYC, Intel Xeon).", "r²SCAN relaxation of a reaction's end in our DFT code, 10 runs (261 atoms): 189 to 669 s each on 16 vCPUs (AMD EPYC, Intel Xeon).", "r²SCAN elastic band in our DFT code (261 atoms): 888 s on 32 vCPUs (Intel Xeon).", "HSE06 relaxation in our DFT code (260 atoms): 395 s on 32 vCPUs (AMD EPYC).", "HSE06 single point with a search for lower states in our DFT code (260 atoms): 70 s on one H100.", "HSE06 relaxation of a reaction's end in our DFT code, 3 runs (261 atoms): 17 to 46 s each on one H200.", "HSE06 elastic band in our DFT code (261 atoms): 78 s on one H200.", "HSE06 single point with a search for lower states in our DFT code, 2 runs (261 atoms): 59 to 63 s each on one H200.", "HISS single point with a search for lower states in our DFT code, 3 runs (260 to 261 atoms): 78 to 98 s each on one H200.", "r²SCAN displacements of hydrogen in our DFT code, 2 runs (261 atoms): 470 to 762 s each on 16 vCPUs (AMD EPYC, Intel Xeon)."]}